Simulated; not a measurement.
{"formula": "CuGa2Se3Cl", "space_group": "Cm", "property": "effective masses", "method": {"name": "r²SCAN+rVV10 without spin–orbit coupling or phonons, as the bare bands' conductivity masses, averaged over each edge's carriers at 300 K", "program": "Our DFT code and BoltzTraP2 26.3.1"}, "notes": ["A carrier's mass is the harmonic mean over directions.", "The distance to the next band is the least at one k-point, among the states within 0.1 eV of the edge.", "Coordinates of k are in the reciprocal axes of the conventional cell.", "The remaining notes are on the crystal's structure and ground state.", "r²SCAN binds monovalent Cu in halides too weakly against divalent Cu and the metal, by 0.3 to 0.5 eV for each Cu atom in our tests against measurement. So it makes the real CuCl, CuBr and CuI unstable, and halides with less Cu too stable.", "r²SCAN+rVV10 puts Cu's and Ag's filled d levels too high, so such a compound's gap is typically 0.6 to 1.1 eV too narrow, and can close."], "caution": "Some of these results are doubtful; see the notes after them.", "values": {"electron_mass_mₑ": 0.22, "electron_masses_by_direction_mₑ": {"along b": 0.16, "at 17° from c": 0.25, "at 17° from the normal to the bc plane": 0.3}, "electron_density_of_states_mass_mₑ": 0.22, "effective_density_of_conduction_states_at_300_K_per_cm3": 2.5e+18, "conduction_bottom_at": "Γ", "distance_to_the_next_conduction_band_eV": 0.44, "hole_mass_mₑ": 0.79, "hole_masses_by_direction_mₑ": {"along b": 0.32, "at 2° from c": 1.7, "at 2° from the normal to the bc plane": 34}, "hole_density_of_states_mass_mₑ": 2.2, "effective_density_of_valence_states_at_300_K_per_cm3": 8.2e+19, "valence_top_at": "zone-boundary point k = (1, 0, 0)", "distance_to_the_next_valence_band_eV": 0.23}, "structure": {"cell": {"a": 12.69, "b": 3.849, "c": 6.833, "beta": 98.92}, "sites": [["Cu", "2a", 0, 0, 0], ["Ga", "2a", 0.2477, 0, 0.7411], ["Ga", "2a", 0.4921, 0, 0.4877], ["Se", "2a", 0.4384, 0, 0.8122], ["Se", "2a", 0.6879, 0, 0.5351], ["Se", "2a", 0.9277, 0, 0.297], ["Cl", "2a", 0.1881, 0, 0.0303]], "relaxed_in": "r²SCAN+rVV10", "starting_structure": "a calculated one, made by putting other elements into a structure from the Materials Project or the Crystallography Open Database and relaxing it with the learned potential PET-OMat"}, "ground_state": {"method": "r²SCAN+rVV10", "program": "our DFT code", "energy_above_hull_meV_per_atom": 31, "magnetic_order": "none"}, "repeats": [{"of": "a calculation of effective masses", "report": ["Carrier masses, on the structure that our DFT code relaxed, by BoltzTraP2 on VASP's bands in r²SCAN+rVV10 without spin–orbit coupling, whose gap is 0.88 eV. They are averaged over the carriers in all of a band edge's valleys at 300 K, with one relaxation time. Below, k is in the reciprocal axes of the conventional cell.", "Electrons, whose edge lies at Γ: 0.16 mₑ along b, 0.25 at 17° from c and 0.30 at 17° from the normal to the bc plane, with a harmonic mean of 0.22. Their density-of-states mass, with all bands and valleys, is 0.21 mₑ. At the edge's own wavevector, the next band lies 0.55 eV higher. Among the states within 0.1 eV of the edge, that vertical distance falls to about 0.45 eV.", "Holes, whose edge lies at the zone-boundary point k = (1, 0, 0): 0.31 mₑ along b, 1.66 at 2° from c and 34.5 at 2° from the normal to the bc plane, with a harmonic mean of 0.79. Their density-of-states mass, with all bands and valleys, is 2.21 mₑ. At the edge's own wavevector, the next band lies 0.36 eV lower. Among the states within 0.1 eV of the edge, that vertical distance falls to about 0.23 eV.", "Each run chooses its own uniform k-mesh, which here has 324 points, so part of any difference from another run may be the mesh's."], "run_times": {"this_calculation": ["BoltzTraP2, band interpolation and Boltzmann transport (7 atoms, 4 bands, 526 irreducible k-points): 5 s on 4 vCPUs (AMD EPYC)."]}}], "notes_on_the_results": {"notes": ["The gap of these bands, 0.90 eV, is well under HSE06's with spin–orbit coupling, 1.76, so a light band's mass is probably too light."], "on_the_method": {"known_error": "These bands' gap is far from HSE06's, which our tests don't cover, and a light band's mass can then be off by a factor of two or more."}}, "run_times": {"this_property": ["Our DFT code, r²SCAN+rVV10 single point with band energies, 5 runs (7 atoms, 128 k-points): from 7 s (bands at 320 k-points) to 19 s (bands at 202 k-points) on 16 vCPUs, summing to 69 s.", "BoltzTraP2, band interpolation and Boltzmann transport (7 atoms, 4 bands, 526 irreducible k-points): 6 s on 4 vCPUs (Intel Xeon).", "Together these used 19 vCPU-minutes."]}}